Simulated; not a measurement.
{"title": "Selective deposition: binding and first reactions of TiI₄ [titanium tetraiodide] on amorphous SiO₂ with 4.1 OH per nm²", "notation": "A star marks what is bound to the surface.", "series": [{"series": "Selective deposition: TiI₄ [titanium tetraiodide] on each surface", "what_changes": "the surface"}, {"series": "Selective deposition: each precursor on amorphous SiO₂ with 4.1 OH per nm²", "what_changes": "the precursor"}], "method": {"slab": "The slab was cut from a glass that the learned potential PET-MAD-S 1.6 quenched from the melt, and that r²SCAN+rVV10 relaxed to zero stress. Its lower part is held, and the cut bonds there are capped with H or OH. That potential chose which silanols to condense, and annealed the top, and r²SCAN+rVV10 then chose among several forms. For this record DFT relaxed all but the 34 held atoms of the slab's 101 (Si₂₉H₁₂O₆₀), in a periodic cell of 12.05 by 12.04 Å at 91° (1.45 nm²) that is 30 Å high.", "dft": "Plane-wave PAW DFT, with a cutoff of 540 eV (around which the plane waves fade out), the Γ point alone, Gaussian smearing of 0.01 eV and a dipole correction. Each gas is one molecule in a box, at the same cutoff. Structures were converged on r²SCAN+rVV10's own forces, to 0.03 eV/Å unless a doubt says otherwise, by our optimiser, in which a learned potential only chooses the next point. Each energy is then a single point with a search for lower electronic states, magnetic ones included. The values in HSE06-D3(BJ), optB88-vdW, rev-vdW-DF2 and ωB97M-V are such single points on r²SCAN+rVV10's structures, and not those methods' own minima or saddles.", "search_for_poses": "Poses of the whole molecule were proposed by the learned potential PET-MAD-S 1.6.0 and another learned potential, from 208 starts and by brief heating. DFT relaxed 7 of the lowest. The bound state is the lowest that stayed whole, of those and of the reactions' own starts, and a lower one may exist.", "search_for_reactions": "The sorts of reaction were chosen by rule, from the molecule's groups and the face's sites. Each was searched with the potential PET-MAD (PET-MAD-S 1.6, learned from r²SCAN without spin), with D3(BJ) added, from many docked starts at a few sites of each kind and from the lowest poses, by climbing from half-made bonds and by driving them. A second search with a learned potential proposed further paths. DFT followed the likeliest paths of the likeliest sorts, going by their tops and by how firmly their products are held. A product is its own path's, and a lower one may lie at another site. A saddle has a negative curvature in DFT, and was followed down on both sides. No barrier was searched for between the gas, the bound state and a path's own start. A lower path, or another reaction altogether, may exist.", "warnings": "The optimiser's points go through the program's interface for dynamics, which can warn of a trajectory's energy whenever the search jumps to an unrelated structure. A real change of electronic state at a given structure shows against its single point, and is then listed as a doubt.", "states": "All of these are r²SCAN+rVV10's, unless a key names another method. An atom's number is its place in the cell, and a bonded neighbour is any atom within about 1.3 times the sum of the covalent radii, which at a saddle can be a mere contact. Energies count from the surface before the step, with any arriving gas far away. An imaginary wavenumber is from DFT's curvature along a direction that the optimiser's model gave, so its size is a lower limit. A slab's gap and edges are those of the whole thin slab at its k-points, surface states and underside included, so they aren't the material's own. Where a molecule has no bound empty level, its LUMO is a state of its box. The dipole is the whole cell's, and is positive where its positive end is on top. Lists of vibrations hold the other atoms still, and so can give a smaller imaginary one. Positions are those of the molecule and the atoms that hold it, with the vacuum along +z."}, "known_errors": ["This method's transition states missed our check against measurements: r²SCAN+rVV10 put 18 of 19, mostly of small molecules on silicon and metals, lower against the gas than experiments do, and was off by 0.38 eV on average (76% of their mean size, or 3.7 decades in a rate at 250 °C), and rev-vdW-DF2 by 0.30 eV (59%). A second check judged r²SCAN+rVV10's mean errors by pass marks that we fixed beforehand. Its measurements are mostly of small molecules, and its desorptions mostly of weakly bound ones, near 200 K. The 55 free-energy barriers to desorption from metals were 22% off, mostly too high, which passes, but is no better than guessing one value for all (rev-vdW-DF2 was 30% off, mostly too low, and misses). Without Au and Ag r²SCAN+rVV10's error is 32%, which would miss. The 31 on bare oxides and graphite were 18% off, which passes (rev-vdW-DF2 was 29% off, and misses). The 20 prefactors of desorption were 1.5 decades off, mostly too high, which only just passes, but is no better than guessing one value for all. The 16 free-energy barriers to a first reaction on metals were 26% off, mostly too low, which misses (rev-vdW-DF2 was 26% off, mostly too low, and misses). The 14 free-energy barriers to a layer's decomposition on metals were 51% off, mostly too high, which misses, and is no better than guessing one value for all (rev-vdW-DF2 was 50% off, and misses). The worst was four times too high, in a perfect layer that left its fragments no free site, and 3 more layers gave no value. The 10 chances that a precursor reacts at a collision were 4.2 decades off, too high in 8, which misses, and is no better than guessing one value for all (rev-vdW-DF2 was 4.0 decades off, too high in 8, and misses). About half of those references are our estimates from the dose that saturates a face, whereas the calculation is for its best site. The 12 chances that H₂ or CH₄ reacts at a collision with a metal were 1.6 decades off, too high in 12, which passes (rev-vdW-DF2 was 1.0 decades off, too high in 10, and passes). The 43 full layers' densities were 27% off, which misses. On metals the outcome was right for 42 of 43 molecules that react on heating, and 18 of 27 that leave whole, which misses. Another 5 of its slowest cases hadn't ended. No rate was checked for a precursor of Mo, Ru or Hf, on a native oxide, or for any precursor on a layer.", "In r²SCAN+rVV10, 39 bound states moved by 0.02 eV on average (1% of the binding), and by 0.2 eV at most. The tops of 34 fastest reactions moved by 0.11 eV (11% of the barrier): four were lower by 0.1 to 0.5 eV, and three were higher, the worst by 0.8 and 1.2 eV. Once a slower reaction's top fell by 0.5 eV, which made it the fastest. Both searches share their potentials and their rules for sites, so they can miss the same path.", "Outside the rates, energies are electronic ones, extrapolated to no smearing, with no zero-point, thermal or entropy terms and no spin–orbit coupling. They hold for this slab and coverage, and the slab's size wasn't varied for this case.", "The face is one ideal slab, without steps, defects or impurities other than any that its description names, and it carries one such molecule in each cell.", "These are calculated steps on ideal slabs, and no forecast of whether or where a film grows, even where the methods agree. A rule that we built on such steps called 22 of 50 published cases of selective deposition rightly (44%), where always saying “no selectivity” gets 25.", "The SiO₂ slab isn't in its lowest form. The values here count from the slab as it was prepared, unless they say otherwise."], "doubts": ["This is one patch of 1.5 nm² of one glass, whose sites differ from each other and from other patches'. It has strained small rings, and hollows about 5 Å deep."], "binding": {"value": {"quantity": "adsorption energy, which is negative where it binds. With its sign turned it's the barrier to desorption, if none lies in the way of adsorption", "eV": {"r²SCAN+rVV10": -0.78, "HSE06-D3(BJ)": -1.07, "optB88-vdW": -0.82, "rev-vdW-DF2": -0.57, "ωB97M-V": -0.9}, "agreement": "The slab's 5 methods with dispersion agree on the sign, and span 0.50 eV, or 64% of r²SCAN+rVV10's value."}, "relaxed_poses_above_the_lowest_in_r²SCAN+rVV10_eV": "0.00, 0.00, 0.03, 0.05, 0.05, 0.16, 0.17. These are the relaxations' own energies, before any search for a lower magnetic state.", "held_by": "2 bonds between its Ti and the face's O and 1 hydrogen bond between its I and the face's H", "shortest_distances_Å": {"its Ti to the face's O": 2.2, "its I to the face's H": 2.68}, "its_most_stretched_bond": "Ti–I, by 7%", "states": {"the surface alone": {"bonded_neighbours_Å": {"O94": "H95 0.97, Si72 1.60", "O96": "H97 0.97, Si72 1.63"}, "bader_charges_e": {"O94": -1.48, "O96": -1.46}, "gap_eV": {"r²SCAN+rVV10": 6.22, "HSE06-D3(BJ)": 7.34}, "band_edges_from_the_vacuum_eV": {"r²SCAN+rVV10": {"highest_filled": -8.15, "lowest_empty": -1.93}, "HSE06-D3(BJ)": {"highest_filled": -9.09, "lowest_empty": -1.75}}, "dipole_e_Å": -0.49}, "the free molecule": {"bonded_neighbours_Å": {"Ti102": "I106 2.54, I104 2.54, I105 2.54, I103 2.54", "I103": "Ti102 2.54"}, "bader_charges_e": {"Ti102": 1.68, "I103": -0.42}, "homo_lumo_gap_eV": {"r²SCAN+rVV10": 2.63, "HSE06-D3(BJ)": 3.38}}, "the bound molecule": {"bonded_neighbours_Å": {"O94": "H95 0.98, Si72 1.64, Ti102 2.20", "O96": "H97 0.99, Si72 1.62, Ti102 2.26", "Ti102": "O94 2.20, O96 2.26, I103 2.57, I106 2.64, I105 2.71, I104 2.72", "I103": "Ti102 2.57"}, "bader_charges_e": {"O94": -1.5, "O96": -1.51, "Ti102": 1.84, "I103": -0.4, "sum over the atoms from the gas": -0.02}, "gap_eV": {"r²SCAN+rVV10": 1.73, "HSE06-D3(BJ)": 2.5}, "dipole_e_Å": -0.9}}, "vibrations": {"method": "r²SCAN+rVV10, harmonic, with imaginary wavenumbers written as negative", "moving_atoms": "H2I4O2SiTi", "zero_point_energy_less_the_reactants_eV": 0.0, "wavenumbers_per_cm": [3333, 3128, 1095, 1092, 959, 895, 728, 682, 657, 535, 401, 370, 304, 285, 275, 253, 239, 203, 131, 99, 83, 79, 67, 55, 53, 47, 33, 25, 19, 12]}, "positions_Å": "Si72 8.23 6.54 14.69; O94 7.15 7.62 15.29; H95 7.14 8.60 15.17; O96 7.95 5.41 15.82; H97 7.86 4.43 15.75; Ti102 6.39 6.50 17.04; I103 4.78 8.35 17.82; I104 8.59 7.49 18.29; I105 4.70 5.38 15.24; I106 6.10 4.53 18.76"}, "reactions": [{"sort": "exchange of its I with the face's O–H", "equation": "O–H* + TiI₄ → O–TiI₃* + HI", "reacting_bonds": {"where_the_path's_search_began": "at an OH bonded to one Si, with that group's own hydrogen", "bonds_to_form": ["H93–I104", "Ti102–O92"], "bonds_to_break": ["O92–H93"], "bonds_free_to_break_or_stay": ["Ti102–I104"]}, "outcome": "One saddle was found on the path. Another proposed path has a saddle 0.10 eV lower in r²SCAN+rVV10, but was passed over, as its product was poorer or its other stages higher or not found.", "values": [{"quantity": "barrier, from the bound molecule to the highest saddle", "eV": {"r²SCAN+rVV10": 0.43, "HSE06-D3(BJ)": 0.44, "optB88-vdW": 0.31, "rev-vdW-DF2": 0.28, "ωB97M-V": 0.6}, "agreement": "The slab's 5 methods with dispersion span 0.32 eV, or 74% of r²SCAN+rVV10's value."}, {"quantity": "energy of the highest saddle, from the reactants apart", "eV": {"r²SCAN+rVV10": -0.35, "HSE06-D3(BJ)": -0.63, "optB88-vdW": -0.51, "rev-vdW-DF2": -0.28, "ωB97M-V": -0.3}, "agreement": "The slab's 5 methods with dispersion agree on the sign, and span 0.35 eV, or 100% of r²SCAN+rVV10's value."}, {"quantity": "reaction energy with all the products on the surface, from the reactants apart", "eV": {"r²SCAN+rVV10": -0.73, "HSE06-D3(BJ)": -1.07, "optB88-vdW": -0.96, "rev-vdW-DF2": -0.69, "ωB97M-V": -0.94}, "agreement": "The slab's 5 methods with dispersion agree on the sign, and span 0.38 eV, or 52% of r²SCAN+rVV10's value."}, {"quantity": "reaction energy with the by-product in the gas, from the reactants apart", "eV": {"r²SCAN+rVV10": -0.48, "HSE06-D3(BJ)": -0.74, "optB88-vdW": -0.64, "rev-vdW-DF2": -0.46, "ωB97M-V": -0.68}, "agreement": "The slab's 5 methods with dispersion agree on the sign, and span 0.28 eV, or 58% of r²SCAN+rVV10's value."}, {"quantity": "desorption energy of the by-product, which includes the surface's relaxation afterwards, with no barrier searched for", "eV": {"r²SCAN+rVV10": 0.24, "HSE06-D3(BJ)": 0.34, "optB88-vdW": 0.32, "rev-vdW-DF2": 0.22, "ωB97M-V": 0.26}, "agreement": "The slab's 5 methods with dispersion agree on the sign, and span 0.12 eV, or 50% of r²SCAN+rVV10's value."}], "states": [{"state": "the path's start", "is": "a minimum", "energy_eV": -0.56, "lengths_Å": {"H93–I104": 2.37, "Ti102–O92": 2.09, "O92–H93": 0.99, "Ti102–I104": 2.83}, "bonded_neighbours_Å": {"O92": "H93 0.99, Si71 1.68, Ti102 2.09", "H93": "O92 0.99", "Ti102": "O92 2.09, I106 2.54, I105 2.55, I103 2.65, I104 2.83", "I104": "Ti102 2.83"}, "bader_charges_e": {"O92": -1.46, "H93": 0.61, "Ti102": 1.78, "I104": -0.54, "sum over the atoms from the gas": 0.07}, "gap_eV": {"r²SCAN+rVV10": 2.03, "HSE06-D3(BJ)": 2.79}, "dipole_e_Å": -0.67}, {"state": "the saddle", "is": "a saddle", "energy_eV": -0.35, "lengths_Å": {"H93–I104": 2.01, "Ti102–O92": 1.94, "O92–H93": 1.11, "Ti102–I104": 3.64}, "angles_deg": {"O92–H93–I104": 162, "Ti102–I104–H93": 39, "H93–O92–Ti102": 102, "I104–Ti102–O92": 58}, "imaginary_wavenumber_per_cm": 41, "bonded_neighbours_Å": {"O92": "H93 1.11, Si71 1.67, Ti102 1.94", "H93": "O92 1.11, I104 2.01", "Ti102": "O92 1.94, I105 2.53, I106 2.53, I103 2.54", "I104": "H93 2.01"}, "bader_charges_e": {"O92": -1.43, "H93": 0.51, "Ti102": 1.8, "I104": -0.55}, "gap_eV": {"r²SCAN+rVV10": 1.58, "HSE06-D3(BJ)": 2.31}, "dipole_e_Å": -0.54}, {"state": "the path's end", "is": "a minimum", "energy_eV": -0.73, "lengths_Å": {"H93–I104": 1.62, "Ti102–O92": 1.78, "O92–H93": 2.76, "Ti102–I104": 4.57}, "bonded_neighbours_Å": {"O92": "Si71 1.63, Ti102 1.78", "H93": "I104 1.62", "Ti102": "O92 1.78, I105 2.55, I103 2.55, I106 2.55", "I104": "H93 1.62"}, "bader_charges_e": {"O92": -1.39, "H93": -0.04, "Ti102": 1.85, "I104": 0.08}, "gap_eV": {"r²SCAN+rVV10": 2.69, "HSE06-D3(BJ)": 3.43}, "dipole_e_Å": -0.62}, {"state": "the surface after the step", "is": "a minimum", "lengths_Å": {"Ti102–O92": 1.76}, "bonded_neighbours_Å": {"O92": "Si71 1.63, Ti102 1.76", "Ti102": "O92 1.76, I103 2.54, I106 2.55, I105 2.58"}, "bader_charges_e": {"O92": -1.38, "Ti102": 1.86}, "gap_eV": {"r²SCAN+rVV10": 2.75, "HSE06-D3(BJ)": 3.49}, "band_edges_from_the_vacuum_eV": {"r²SCAN+rVV10": {"highest_filled": -7.28, "lowest_empty": -4.52}, "HSE06-D3(BJ)": {"highest_filled": -7.65, "lowest_empty": -4.17}}, "dipole_e_Å": -0.6}, {"state": "the leaving gas", "is": "a molecule of HI", "lengths_Å": {"H93–I104": 1.61}, "bonded_neighbours_Å": {"H93": "I104 1.61", "I104": "H93 1.61"}, "bader_charges_e": {"H93": -0.06, "I104": 0.06}, "homo_lumo_gap_eV": {"r²SCAN+rVV10": 5.62, "HSE06-D3(BJ)": 6.2}}], "vibrations_at_its_top": {"method": "r²SCAN+rVV10, harmonic, with imaginary wavenumbers written as negative", "moving_atoms": "HI4OTi", "zero_point_energy_less_the_reactants_eV": -0.08, "wavenumbers_per_cm": [1484, 1098, 758, 687, 501, 351, 307, 254, 238, 128, 89, 67, 66, 56, 43, 39, 37, 17, 14, 10, -37]}, "positions_Å": {"the saddle": "Si71 10.27 0.66 14.39; O92 11.29 0.88 15.70; H93 12.05 1.68 15.61; Ti102 11.56 0.26 17.52; I103 9.92 -1.67 17.53; I104 13.54 2.95 16.06; I105 13.82 -0.73 18.03; I106 10.77 1.93 19.26", "the surface after the step": "Si71 10.28 0.68 14.44; O92 11.22 0.84 15.76; Ti102 12.33 1.39 17.02; I103 13.53 -0.62 18.00; I105 14.03 2.97 15.91; I106 10.96 2.67 18.74"}}], "rates": {"about": "Rates are by transition-state theory, from each named method's energies on r²SCAN+rVV10's structures, with a value for each temperature. The spread is the range of the methods' logarithms. rev-vdW-DF2 and optB88-vdW are close kin, so their agreement shows little. Gases are ideal, with their translation, rigid rotation, symmetry number and spin. Calculated vibrations are r²SCAN+rVV10's harmonic ones, of the whole molecule and of the surface's light atoms that it engages. A small imaginary one counts as real, and any under 50 cm⁻¹ is raised to that. Every site is taken to cover 0.2 nm², to match the calculated one, to ignore its neighbours and to trap each molecule that strikes it while it's empty. Desorption follows from that by detailed balance. “At once” marks a constant over kT/h, about 10¹³ s⁻¹, where this theory fails and no spread is given. A reaction's rate is how fast an unreacted site is converted for good, if that were its only reaction. A product can fall back until its by-product leaves, or until a further step uses it up, which is assumed to take a second. Only the time that a site spends unreacted is counted, so a rate can exceed that step's. The rate includes the wait for a molecule, so it can't exceed the collisions, and methods that all reach that limit may still differ on the barrier. Tunnelling, other conformers and a weakly bound molecule's free gliding are left out, so the spread isn't the whole error. These are single steps on an ideal face, and not rates of growth.", "celsius": [150, 250, 350, 450], "gas_pressure_Pa": 10, "log10_collisions_with_a_site_per_second": [4.0, 4.0, 4.0, 3.9], "the_whole_molecule": {"vibrations": "calculated", "entropy_of_adsorption_J_per_mol_K_at_250_C_and_1_bar": -201, "desorption": {"log10_prefactor_per_second_at_250_C": 18.3, "arrhenius_activation_energy_eV_at_250_C": {"r²SCAN+rVV10": 0.7, "optB88-vdW": 0.74, "HSE06-D3(BJ)": 0.99, "ωB97M-V": 0.82}, "log10_rate_constant_per_second": {"r²SCAN+rVV10": [10.0, 11.6, 12.6, "at once"], "rev-vdW-DF2": [12.5, "at once", "at once", "at once"], "optB88-vdW": [9.4, 11.1, 12.3, 13.1], "HSE06-D3(BJ)": [6.5, 8.8, 10.3, 11.4], "ωB97M-V": [8.5, 10.4, 11.7, 12.5], "spread": [6.0, null, null, null]}}, "log10_share_of_sites_taken_if_it_did_not_react": {"r²SCAN+rVV10": [-5.9, -7.6, -8.7, -9.5], "rev-vdW-DF2": [-8.4, -9.6, -10.4, -10.9], "optB88-vdW": [-5.4, -7.1, -8.3, -9.1], "HSE06-D3(BJ)": [-2.5, -4.8, -6.3, -7.4], "ωB97M-V": [-4.5, -6.4, -7.7, -8.6], "spread": [5.9, 4.8, 4.1, 3.5]}}, "reactions": [{"equation": "O–H* + TiI₄ → O–TiI₃* + HI", "vibrations": "calculated", "over_its_transition_state_from_the_bound_molecule": {"log10_prefactor_per_second_at_250_C": 12.3, "arrhenius_activation_energy_eV_at_250_C": {"r²SCAN+rVV10": 0.34, "rev-vdW-DF2": 0.2, "optB88-vdW": 0.23, "HSE06-D3(BJ)": 0.35, "ωB97M-V": 0.51}, "log10_rate_constant_per_second": {"r²SCAN+rVV10": [8.2, 9.0, 9.5, 9.9], "rev-vdW-DF2": [10.0, 10.4, 10.7, 10.9], "optB88-vdW": [9.6, 10.1, 10.5, 10.7], "HSE06-D3(BJ)": [8.1, 8.9, 9.5, 9.8], "ωB97M-V": [6.2, 7.4, 8.1, 8.7], "spread": [3.8, 3.0, 2.6, 2.2]}}, "log10_reverse_rate_constant_per_second": {"r²SCAN+rVV10": [6.3, 7.2, 7.7, 8.1], "rev-vdW-DF2": [6.0, 6.9, 7.5, 8.0], "optB88-vdW": [5.5, 6.5, 7.1, 7.6], "HSE06-D3(BJ)": [5.6, 6.6, 7.2, 7.7], "ωB97M-V": [3.2, 4.7, 5.6, 6.3], "spread": [3.1, 2.5, 2.1, 1.8]}, "desorption_of_its_by_product": {"log10_prefactor_per_second_at_250_C": 14.3, "arrhenius_activation_energy_eV_at_250_C": {"r²SCAN+rVV10": 0.15, "rev-vdW-DF2": 0.13, "optB88-vdW": 0.23, "HSE06-D3(BJ)": 0.25, "ωB97M-V": 0.17}, "log10_rate_constant_per_second": {"r²SCAN+rVV10": [12.4, 12.8, 13.0, 13.2], "rev-vdW-DF2": [12.7, 13.0, "at once", "at once"], "optB88-vdW": [11.5, 12.0, 12.4, 12.6], "HSE06-D3(BJ)": [11.3, 11.9, 12.3, 12.5], "ωB97M-V": [12.3, 12.7, 12.9, 13.1], "spread": [1.4, 1.1, null, null]}}, "log10_chance_that_a_colliding_molecule_reacts_before_it_leaves": {"r²SCAN+rVV10": [-1.7, -2.6, -3.1, -3.5], "rev-vdW-DF2": [-2.5, -3.2, -3.6, -3.9], "optB88-vdW": [-0.2, -1.1, -1.8, -2.3], "HSE06-D3(BJ)": [0.0, -0.2, -0.9, -1.5], "ωB97M-V": [-2.4, -3.1, -3.5, -3.8], "spread": [2.5, 3.0, 2.7, 2.4]}, "log10_rate_per_site_per_second": {"r²SCAN+rVV10": [2.3, 1.4, 0.8, 0.5], "rev-vdW-DF2": [1.5, 0.8, 0.3, 0.0], "optB88-vdW": [3.8, 2.9, 2.1, 1.6], "HSE06-D3(BJ)": [4.0, 3.8, 3.1, 2.4], "ωB97M-V": [1.7, 0.9, 0.4, 0.1], "spread": [2.5, 3.0, 2.8, 2.4]}}]}, "run_times": ["placing of the adsorbate's starts, by geometry alone: 2 s on 4 vCPUs (Intel Xeon).", "relaxations with a learned potential, and not DFT, 2 runs (106 atoms): 1 to 23 s each on one shared H100.", "anneals by molecular dynamics, and relaxations with a learned potential, and not DFT, 2 runs (104 to 106 atoms): 46 to 73 s each on one shared H100.", "search for poses with the learned potential PET-MAD-S 1.6.0 and D3 (106 atoms): 1,755 s on 16 vCPUs (AMD EPYC).", "r²SCAN+rVV10 relaxation, with the learned potential PET-MAD choosing the steps, 11 runs (101 to 106 atoms): 36 to 307 s each on 16 vCPUs (AMD EPYC, Intel Xeon).", "r²SCAN+rVV10 single point, with a search for lower electronic states, 8 runs (101 to 106 atoms): 43 to 218 s each on 16 vCPUs (AMD EPYC, Intel Xeon).", "r²SCAN+rVV10 relaxation of a molecule in the DFT code, with the learned potential PET-MAD choosing the steps, 2 runs (2 to 5 atoms): 21 to 24 s each on 8 vCPUs (AMD EPYC, Intel Xeon).", "r²SCAN+rVV10 single point of a molecule in the DFT code, with a search for lower electronic states, 2 runs (2 to 5 atoms): 35 to 37 s each on 8 vCPUs (AMD EPYC, Intel Xeon).", "search for the step's paths with the learned potential PET-MAD and D3(BJ) (106 atoms): 3,247 s on 16 vCPUs (Intel Xeon).", "first guesses at the step's saddles with the learned potential PET-MAD and D3(BJ) (106 atoms): 562 s on 16 vCPUs (AMD EPYC).", "searches for saddles and their ends with a learned potential, and not DFT, 3 runs (106 atoms): 37 to 236 s each on one shared H100.", "turning groups about their bonds, with no energies: 3 s on 4 vCPUs (Intel Xeon).", "checks of the proposed structures with the learned potential PET-MAD and D3(BJ) (106 atoms): 584 s on 8 vCPUs (AMD EPYC).", "r²SCAN+rVV10 search for saddles and their ends in the DFT code, with the learned potential PET-MAD choosing the steps (106 atoms): 1,741 s on 32 vCPUs (Intel Xeon).", "rev-vdW-DF2 single point of a molecule in the DFT code, with a search for lower electronic states, 2 runs (2 to 5 atoms): 14 to 24 s each on 8 vCPUs (AMD EPYC).", "optB88-vdW single point of a molecule in the DFT code, with a search for lower electronic states, 2 runs (2 to 5 atoms): 12 to 24 s each on 8 vCPUs (AMD EPYC).", "HSE06-D3(BJ) single point of a molecule in the DFT code, with a search for lower electronic states (5 atoms): 34 s on 16 vCPUs (AMD EPYC).", "ωB97M-V single point of a molecule in the DFT code, with a search for lower electronic states (5 atoms): 47 s on 16 vCPUs (AMD EPYC).", "HSE06-D3(BJ) single point of a molecule in the DFT code, with a search for lower electronic states (2 atoms): 15 s on 8 vCPUs (AMD EPYC).", "ωB97M-V single point of a molecule in the DFT code, with a search for lower electronic states (2 atoms): 45 s on 8 vCPUs (AMD EPYC).", "rev-vdW-DF2 single point, with a search for lower electronic states, 2 runs (101 to 106 atoms): 30 to 143 s each on 16 vCPUs (AMD EPYC, Intel Xeon).", "optB88-vdW single point, with a search for lower electronic states, 2 runs (101 to 106 atoms): 28 to 114 s each on 16 vCPUs (AMD EPYC, Intel Xeon).", "HSE06-D3(BJ) single point, with a search for lower electronic states (101 atoms): 16 s on one H200.", "ωB97M-V single point, with a search for lower electronic states (101 atoms): 32 s on one H200.", "rev-vdW-DF2 single points on 4 structures in the DFT code, with a search for lower electronic states (106 atoms): 156 s on 16 vCPUs (AMD EPYC).", "optB88-vdW single points on 4 structures in the DFT code, with a search for lower electronic states (106 atoms): 444 s on 16 vCPUs (Intel Xeon).", "HSE06-D3(BJ) single points on 4 structures in the DFT code, with a search for lower electronic states (106 atoms): 3,244 s on 16 vCPUs (Intel Xeon).", "ωB97M-V single points on 4 structures in the DFT code, with a search for lower electronic states (106 atoms): 2,071 s on 16 vCPUs (AMD EPYC).", "r²SCAN+rVV10 force constants by finite differences in the DFT code, 6 runs (101 to 106 atoms): 96 to 2,145 s each on 16 vCPUs (AMD EPYC, Intel Xeon).", "r²SCAN+rVV10 force constants by finite differences in the DFT code, 2 runs (2 to 5 atoms): 92 to 109 s each on 8 vCPUs (AMD EPYC, Intel Xeon).", "HSE06-D3(BJ) single point, with a search for lower electronic states (106 atoms): 383 s on 16 vCPUs (Intel Xeon).", "ωB97M-V single point, with a search for lower electronic states (106 atoms): 1,178 s on 16 vCPUs (Intel Xeon)."]}